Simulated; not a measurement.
{"formula": "VO(PO4)", "space_group": "P4/n", "property": "point defect", "of": {"defect": "W on V's site"}, "method": {"name": "HSE06 supercell at one k-point, with the atoms held where r²SCAN+rVV10 left them after a search in PBEsol, and corrected for its size", "program": "VASP 6.6.1, with our DFT code for the band gap and the permittivities, and pydefect 0.10.1 for the correction", "known_error": "Twenty donors' levels were 0.13 eV from measured ones on average, but the eight deeper than 0.1 eV were 0.3 off and the worst 1.2."}, "notes": ["Charges from +1 to −1 were calculated, in a supercell of 84 atoms whose images lie 9.7 Å apart. There, at one mean-value k-point, away from Γ, VASP relaxed ten defect structures with PBEsol, and then, with r²SCAN+rVV10, the best at each charge that the defect held. A relaxation stops, often at its first step in the second functional, once it is predicted to gain under 4 meV more in the first or 8 meV in the second, and that gain is counted. One that runs out of steps may have up to 50 meV left. The size correction (after Kumagai and Oba) uses a static permittivity of 3.8 to 18.3 by axis.", "Only the nearest neighbours are listed, so longer bonds may be left out.", "In such a compound of V, HSE06's gap may be too wide as well as too narrow, and the levels' depths err with it.", "Spin–orbit coupling is left out, though it is strong in the 5d shell of W, so any level or spin that involves that shell is less sure.", "The remaining notes are on the crystal's structure and ground state.", "The gap in r²SCAN+rVV10 is typically 20 to 30% too narrow, by our tests."], "caution": "Some of these results are doubtful; see the notes after them.", "structure": {"origin_choice": 2, "cell": {"a": 6.16, "c": 4.156}, "sites": [["V", "2c", 0.25, 0.25, 0.1235], ["P", "2a", 0.25, 0.75, 0], ["O", "2c", 0.25, 0.25, 0.7458], ["O", "8g", 0.0486, 0.7272, 0.7845]], "relaxed_in": "r²SCAN+rVV10", "starting_structure": "a calculated one from the Materials Project"}, "values": {"host_band_gap_eV": 3.1, "stable_charges": [1, 0], "further_charges_may_be_stable": true, "transition_levels": [{"charges": "+1/0", "above_valence_band_eV": 1.72, "below_conduction_band_eV": 1.39}]}, "ground_state": {"method": "r²SCAN+rVV10", "program": "our DFT code", "energy_above_hull_meV_per_atom": 21, "magnetic_order": "none"}, "notes_on_the_results": {"notes": ["VASP then ran HSE06 on two of the defect's structures and on the perfect cell, with the atoms held. Those are the states that were stable in r²SCAN or might become so, with any other spin that lay lowest in PBEsol but that neither of the two could hold, and the hybrid hasn't tested any other charge. The valence-band top is the perfect cell's highest level, moved by r²SCAN's step from its k-point to the true top, and the gap of 3.1 eV is HSE06's by our DFT code.", "As the Fermi level rises through the gap, the defect's charge goes from +1 to 0. (+1/0) lies 1.72 eV above the valence-band top and 1.39 eV below the conduction-band bottom. No negative state was found to be stable in the gap (but no starting structure put a second electron into the first one's distortion).", "Counting from the valence-band top, the study from r²SCAN+rVV10's energies, in the same gap, has (+1/0) at 2.09 eV. That study's energy at a charge of 0 isn't plain r²SCAN's, whose self-interaction tends to spread a carrier. The trapped electron's energy is taken from its orbital, as calculated in the same structure without that carrier.", "At a charge of +1, it has 5 O at 1.69 to 1.92 Å, where V had 5 O at 1.57 to 1.88 Å. At a charge of 0, with one unpaired electron and 85% of the atoms' spin on one V, it has 5 O at 1.70 to 1.93 Å, where V had 5 O at 1.57 to 1.88 Å.", "At a charge of 0, HSE06 leaves a force of 1.6 eV/Å, net of any in the perfect cell, on an atom, so that state might gain up to some tenths of an eV by relaxing. With self-interaction taken out, the study in r²SCAN traps an electron 1.01 eV from the conduction-band bottom, at a charge of 0. Methods can differ by half an eV or more on such a carrier, even on one structure.", "Where W has a partly filled d or f shell, its levels are less sure, since its structures and spins come from semilocal functionals, and a hybrid too can misplace such a shell. At a charge of −1 the extra electrons spread widely from each of the search's usual starting structures that settled in PBEsol, whose conduction band lies too low. So four distorted starting structures were relaxed again at a k-point where that band lies 0.09 eV higher. None gave a settled structure with those electrons localised in the gap. A DX centre isn't ruled out.", "The remaining notes are on the crystal's structure and ground state.", "The crystal lies 21 meV per atom above another structure of this formula, one from the Materials Project in space group P4/n too but with its atoms arranged differently."]}, "run_times": {"this_property": ["Our DFT code, r²SCAN single point, 2 runs (14 atoms): 7 s (54 k-points) and 11 s (216 k-points) on 4 vCPUs (AMD EPYC).", "Our DFT code, r²SCAN single point with band energies, 3 runs (14 atoms): from 6 s (54 k-points, bands at 6 k-points) to 12 s (54 k-points, bands at 67 k-points) on 4 vCPUs (AMD EPYC), summing to 28 s.", "Our DFT code, HSE06 single point with band energies (14 atoms, 54 k-points, bands at 1 k-point): 34 s on 16 vCPUs (AMD EPYC).", "Our DFT code, r²SCAN DFPT Γ-point phonons, permittivity and Born charges with their ground state (14 atoms, 90 k-points, further k-points of its own for the field's response): 34 s on 16 vCPUs (AMD EPYC).", "pydefect, finite-size charge corrections, 18 runs: 2 to 3 s each on 4 vCPUs, summing to 42 s.", "Its runs, timed or not, include those on the perfect crystal, and the semilocal search for the defect's structures."]}}